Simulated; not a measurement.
{"formula": "Ca2MgNi16", "space_group": "R3m", "property": "plasma frequency and Fermi velocity", "method": {"name": "r²SCAN", "program": "The DFT code and BoltzTraP2 26.3.1", "known_error": "In our tests on 28 metals, its plasma frequencies missed the measured ones by 13% in the median and were mostly too high, most of all in the magnets Fe and FeSn, at 1.7 and 2.6 times the measured."}, "notes": ["BoltzTraP2 interpolated the bands from 5253 irreducible k-points. The sums over the Fermi surface are at 300 K, without spin–orbit coupling. The plasma frequency is Drude's, unscreened. All electrons are taken to have one mean free path λ, which isn't calculated. Correlations that make electrons heavier are left out.", "These are the figures of the magnetic order that is given, and can change much with that order.", "The remaining notes are on the crystal's structure and ground state.", "r²SCAN can give a metal moments that are too large, or that the real one lacks, and can choose the wrong order."], "values": {"plasma_frequency_eV": 3.18, "rms_fermi_velocity_1e5_m_per_s": 2.22, "resistivity_times_mean_free_path_1e-16_ohm_m2": 16.4, "lowest_plasma_frequency_eV": 3.12, "highest_plasma_frequency_eV": 3.21, "resistivity_times_mean_free_path_along_best_axis_1e-16_ohm_m2": 16.1, "resistivity_times_mean_free_path_along_worst_axis_1e-16_ohm_m2": 17.0, "spin_polarisation_of_current_percent": 68}, "structure": {"cell": {"a": 8.312, "c": 11.999}, "sites": [["Ca", "3a", 0, 0, 0], ["Ca", "3a", 0, 0, 0.3068], ["Mg", "3a", 0, 0, 0.5603], ["Ni", "3a", 0, 0, 0.7592], ["Ni", "9b", 0.1646, 0.8354, 0.8354], ["Ni", "9b", 0.1665, 0.8335, 0.1454], ["Ni", "9b", 0.1702, 0.8298, 0.4906], ["Ni", "18c", 0.0385, 0.372, 0.3243]], "relaxed_in": "r²SCAN", "starting_structure": "a calculated one from the Alexandria database"}, "ground_state": {"method": "r²SCAN", "program": "dft", "energy_above_hull_meV_per_atom": 16, "magnetic_order": "ferromagnetic"}, "notes_on_the_results": {"notes": ["The plasma frequency is 3.21 eV in the ab plane and 3.12 along c, with a root mean square of 3.18.", "The resistivity times λ is 16.1 × 10⁻¹⁶ Ω m² in the ab plane and 17.0 along c, with a harmonic mean of 16.4.", "The mean plasma frequency is 2.92 eV for the majority spin and 1.27 eV for the minority spin, which add in squares. In these sums the two spins have 0.15 and 0.84 states per eV and atom, with root-mean-square velocities of 5.28 and 0.96 × 10⁵ m/s. With one relaxation time, the current's spin polarisation is 68%, in favour of the majority spin."]}, "run_times": {"this_property": ["r²SCAN single point with band energies, 48 runs (19 atoms, 500 k-points, spin-polarised): from 80 s (bands at 145 k-points) to 7.2 min (bands at 224 k-points) on 16 vCPUs, summing to 2.9 h.", "BoltzTraP2, band interpolation and Boltzmann transport, 5 runs (19 atoms): from 9 s (24 bands, 50 irreducible k-points) to 54 s (26 bands, 2,128 irreducible k-points) on 4 vCPUs (AMD EPYC), summing to 1.8 min.", "BoltzTraP2, band interpolation and Boltzmann transport (19 atoms, 26 bands, 5,253 irreducible k-points): 2.0 min on 32 vCPUs (Intel Xeon).", "Together these used 47 vCPU-hours."]}}